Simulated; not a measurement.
{"formula": "Ca5LaAu6", "space_group": "Cmmm", "property": "plasma frequency and Fermi velocity", "method": {"name": "r²SCAN", "program": "The DFT code and BoltzTraP2 26.3.1", "known_error": "In our tests on 28 metals, its plasma frequencies missed the measured ones by 13% in the median and were mostly too high, most of all in the magnets Fe and FeSn, at 1.7 and 2.6 times the measured."}, "notes": ["BoltzTraP2 interpolated the bands from 2236 irreducible k-points. The sums over the Fermi surface are at 300 K, without spin–orbit coupling. The plasma frequency is Drude's, unscreened. All electrons are taken to have one mean free path λ, which isn't calculated. Correlations that make electrons heavier are left out."], "values": {"plasma_frequency_eV": 4.76, "rms_fermi_velocity_1e5_m_per_s": 5.72, "resistivity_times_mean_free_path_1e-16_ohm_m2": 13.3, "lowest_plasma_frequency_eV": 4.53, "highest_plasma_frequency_eV": 4.96, "resistivity_times_mean_free_path_along_best_axis_1e-16_ohm_m2": 12.1, "resistivity_times_mean_free_path_along_worst_axis_1e-16_ohm_m2": 14.8}, "structure": {"cell": {"a": 5.159, "b": 15.437, "c": 7.245}, "sites": [["Ca", "2a", 0, 0, 0], ["Ca", "4i", 0, 0.3337, 0], ["Ca", "4j", 0, 0.3296, 0.5], ["La", "2d", 0, 0, 0.5], ["Au", "4l", 0, 0.5, 0.2511], ["Au", "8n", 0, 0.166, 0.2463]], "relaxed_in": "r²SCAN", "starting_structure": "a calculated one from the Alexandria database"}, "ground_state": {"method": "r²SCAN", "program": "dft", "energy_above_hull_meV_per_atom": 34, "magnetic_order": "none"}, "notes_on_the_results": {"notes": ["The plasma frequency is 4.96 eV along c, 4.79 along a and 4.53 along b, with a root mean square of 4.76. On their own k-mesh, these sums have 0.64 states per eV and atom at the Fermi level.", "The resistivity times λ is 12.1 × 10⁻¹⁶ Ω m² along c, 13.2 along a and 14.8 along b, with a harmonic mean of 13.3."]}, "run_times": {"this_property": ["r²SCAN single point with band energies, 11 runs (12 atoms, 160 k-points): from 14 s (bands at 60 k-points) to 48 s (bands at 745 k-points) on 16 vCPUs (AMD EPYC), summing to 5.6 min.", "BoltzTraP2, band interpolation and Boltzmann transport, 5 runs (12 atoms, 7 bands): from 5 s (60 irreducible k-points) to 32 s (2,236 irreducible k-points) on 4 vCPUs (Intel Xeon), summing to 57 s.", "Together these used 94 vCPU-minutes."]}}